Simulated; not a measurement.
{"formula": "Hf3PTe3", "space_group": "I4_132", "property": "relaxed structure and formation energy", "method": {"name": "r²SCAN", "program": "dft", "known_error": "On compounds other than oxides and halides in our tests, it missed measured formation enthalpies by 0.06 eV per atom and volumes by 1.6% on average. Its competing phases and elements may have used any of our builds. Put on one zero, their energies agreed within 0.13 meV per atom in nine of ten, but about one magnetic run in fifty ended in another state."}, "notes": ["A learned potential took the relaxation's first steps, and DFT finished it. No distortion of lower symmetry was looked for, except any that an order of spins or orbitals brings, so the crystal may be unstable against one.", "The values with spin–orbit coupling rest on a further run, with no atom moved. All the others leave it out.", "The hull is built from a list of measured and predicted phases of these elements, in the same method. Most of those were relaxed by a learned potential and then loosely by DFT, which in a few left the potential's cell as it was.", "In our tests the cohesive energies of 22 transition metals missed by 0.4 eV per atom on average, and a compound carries its elements' errors in proportion.", "The formation energy is relative to hcp Hf, black P (measured enthalpies usually start from red P or else from white P, which lies higher) and trigonal Te.", "Our list of phases has no other structure of this formula, so none was compared."], "caution": "Some of these results are doubtful; see the notes after them.", "values": {"formation_energy_eV_per_atom": -1.088, "energy_above_hull_meV_per_atom": 0, "cohesive_energy_eV_per_atom": 5.27, "band_gap_eV": 0.0, "states_at_fermi_level_per_eV_per_atom": 0.2, "unenhanced_sommerfeld_coefficient_mJ_per_K2_per_mol_of_atoms": 0.46, "density_g_per_cm3": 9.16, "volume_Å3_per_atom": 24.58, "magnetic_order": "none", "formation_energy_with_spin_orbit_eV_per_atom": -1.082, "band_gap_with_spin_orbit_eV": 0.0, "states_at_fermi_level_with_spin_orbit_per_eV_per_atom": 0.26, "dimensions_of_bonding": 3, "is_polar": false, "nearest_neighbours_Å": {"Hf–P": 2.57, "Hf–Te": 2.87}, "neighbours": {"Hf": "2 P at 2.57 Å (100° apart), 4 Te (2 at 2.87 and 2 at 3.02 Å) and 3 Hf (1 at 3.31 and 2 at 3.65 Å) [HfP₂Te₄ octahedron, angles 79 to 100°]", "P": "6 Hf at 2.57 Å", "Te": "4 Hf (2 at 2.87 and 2 at 3.02 Å)"}, "lowest_mixture_of_other_formulas": [{"formula": "HfTe2", "space_group": "P-3m1", "share_of_atoms": 0.643, "formation_energy_eV_per_atom": -0.994, "structure_is_from": "the Materials Project"}, {"formula": "Hf3P2", "space_group": "Pnma", "share_of_atoms": 0.357, "formation_energy_eV_per_atom": -1.26, "structure_is_from": "the Materials Project"}], "energy_above_that_mixture_meV_per_atom": 0}, "structure": {"cell": {"a": 11.123}, "sites": [["Hf", "24g", 0.125, 0.1051, 0.3551], ["P", "8a", 0.125, 0.125, 0.125], ["Te", "24h", 0.125, 0.381, 0.869]], "relaxed_in": "r²SCAN", "before_relaxation": {"source": "a guess, made by putting other elements into another crystal's structure, and relaxing or resizing it with learned potentials", "space_group": "I4_132", "cell": {"a": 11.091}, "sites": [["Hf", "24g", 0.125, 0.1057, 0.3557], ["P", "8a", 0.125, 0.125, 0.125], ["Te", "24h", 0.125, 0.3816, 0.8684]]}}, "notes_on_the_results": {"notes": ["The states at the Fermi level are averaged over about 0.1 eV. Its bands overlap so little that this average may be what gives it most of them, so they and the Sommerfeld coefficient are only rough.", "Through its 2 P and 4 Te, Hf shares edges with 9 Hf, and corners with 4 Hf (Hf–P/Te–Hf 170 to 173°).", "The relaxed crystal is itself among the listed phases, one built by analogy with a form of Hf₃PSe₃.", "No moments survive from a start with parallel spins.", "Any gap is under 0.05 eV, as the valence and conduction bands touch or nearly do.", "With spin–orbit coupling it has no gap, as the valence and conduction bands overlap by at least 0.12 eV. Without it there is none, as they touch.", "Its bands, in r²SCAN, touch or overlap only slightly, and that functional can close a real gap."]}, "run_times": {"relaxation_and_ground_state": ["The learned potential PET-MAD, first guess at the structure, which DFT may not use (28 atoms): 6 s on 4 vCPUs (Intel Xeon).", "r²SCAN single point, 4 runs (28 atoms): from 19 s (3×3×3 k-mesh, light settings) to 61 s (3×3×3 k-mesh, spin-polarised) on 4 vCPUs (Intel Xeon), summing to 2.7 min.", "r²SCAN relaxation (28 atoms, 4×4×4 k-mesh, 5 steps): 39 s on 16 vCPUs (Intel Xeon).", "r²SCAN single point with band energies, 3 runs (28 atoms, 32 k-points): from 37 s (bands at 21 k-points) to 2.5 min (bands at 72 k-points) on 16 vCPUs (Intel Xeon), summing to 4.6 min.", "r²SCAN single point with density of states (28 atoms, 3×3×3 k-mesh, 6×6×6 k-mesh for the density of states): 68 s on 16 vCPUs (Intel Xeon).", "r²SCAN+SOC single point with density of states (28 atoms, 3×3×3 k-mesh, 6×6×6 k-mesh for the density of states): 95 s on 16 vCPUs (Intel Xeon).", "r²SCAN+SOC single point with band energies (28 atoms, 3×3×3 k-mesh, bands at 10 k-points): 96 s on 16 vCPUs (Intel Xeon).", "Together these used 2.7 vCPU-hours."]}}